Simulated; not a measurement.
{"formula": "MnS", "space_group": "Fm-3m", "property": "refractive index and optical absorption", "method": {"name": "r²SCAN by independent particles, moved to HSE06's gap, without excitons, local fields, phonons or spin–orbit coupling", "program": "dft", "known_error": "We have no test on magnets, and in our tests on 54 other crystals with direct gaps over 1.2 eV, it missed the refractive index measured below the gap by 3% on average."}, "notes": ["In a magnet one shift for all transitions is crude, and those within an ion's own shell, which colour many such crystals, are missing. Its magnetic order, with its orbitals, has less symmetry than the given structure, and so adds to any difference between polarisations. Domains, or warmth, would average that part out.", "The onsets share the error of HSE06's gap. In our tests on eight chalcogenides of divalent manganese, HSE06 missed the measured gap by 0.3 eV on average, and was about 1 eV too narrow in the one oxide.", "The remaining notes are on the crystal's structure and ground state.", "A real form can lie above another if it is made at high pressure or temperature. DFT can also misrank two forms, as r²SCAN puts rutile above anatase, and hcp Co above bcc.", "The competing phase MnS in space group F-43m has its ions in tetrahedra, and isn't the usual form, which is rock salt.", "r²SCAN can choose the wrong magnetic order, or give one to a crystal that really has none."], "caution": "Some of these results are doubtful; see the notes after them.", "values": {"refractive_index_at_long_wavelengths": 2.64, "electronic_permittivity": 6.96, "refractive_index_at_589_nm": 2.79, "abbe_number": 14, "onset_of_direct_absorption_at_1_per_μm_eV": 3.55, "onset_above_band_gap_eV": 0.68, "onset_of_direct_absorption_at_10_per_μm_eV": 3.68, "direct_absorption_at_589_nm_per_μm": 0, "efficiency_of_an_ideal_solar_cell_0.5_μm_thick_by_direct_absorption_percent": 0.9}, "measured": ["The measured electronic permittivity is 6.8, from infrared reflectance, on a pressed powder (Huffman and Wild, Physical Review, 1967).", "The measured refractive index is 2.73, for light of 671 nm (assessed by Fleischer et al., U.S. Geological Survey Bulletin 1627, 1984).", "An index that is measured with visible or near-infrared light lies above its long-wavelength limit, and the more so the nearer the light is to the gap.", "Measured: electronic permittivity 6.2 (α).", "Measured: refractive index 2.7 (at 589 nm, 6-coordinate polymorph).", "Measured: refractive index 2.7 (alabandite, at 671 nm)."], "structure": {"cell": {"a": 5.169}, "sites": [["Mn", "4a", 0, 0, 0], ["S", "4b", 0.5, 0.5, 0.5]], "relaxed_in": "r²SCAN", "starting_structure": "a measured one from the Crystallography Open Database"}, "ground_state": {"method": "r²SCAN", "program": "dft", "energy_above_hull_meV_per_atom": 45, "magnetic_order": "antiferromagnetic"}, "notes_on_the_results": {"notes": ["Every transition is moved up by 1.31 eV, which makes the least direct gap 3.46 eV, as in HSE06. The band gap in HSE06 is 2.87 eV, and without phonons nothing is absorbed between the two.", "The transition across r²SCAN's least direct gap is forbidden or nearly so: its Kane energy 2|p|²/m is under 0.01 eV. The first transition at that point whose mean Kane energy is 1 eV or more lies 2.45 eV higher.", "Some polarisation reaches 1 per μm at 3.54 eV, and at 3.66 eV all of them do, a spread of 0.12 eV.", "Up to 10 eV, the mean ε₂, smoothed, has peaks of 5.8 at 3.9 eV, 13 at 5.1 eV and 11 at 7.5 eV.", "Sunlight (AM1.5G) offers 2.6 mA/cm² above the band gap of 2.87 eV, of which a film 500 nm thick on a mirror, with no reflection at its front, absorbs 0.4. With only the radiative loss of a perfect absorber with that gap, a film's efficiency would be 0.9%. That counts only direct absorption. With so indirect a gap a real film also absorbs with a phonon's help, as silicon does, and could be far more efficient.", "The order of its spins splits polarisations that the given structure makes alike, so the spread of the onsets is unsure, and the birefringence may owe something to that order.", "The remaining notes are on the crystal's structure and ground state.", "The crystal lies 45 meV per atom above another structure of this formula, a measured one (COD 9008854) in space group F-43m.", "In its magnetic order, a distortion strains the crystal by up to 0.4%, which is averaged out in the structure that is given.", "Without a U, the gap in r²SCAN of a compound with moments on an open d shell can be several times too narrow."]}, "run_times": {"this_property": ["HSE06 single point with band energies (4 atoms, 108 k-points, bands at 3 k-points, spin-polarised): 16 s on 16 vCPUs (AMD EPYC).", "r²SCAN single point with independent-particle optics, 2 runs (4 atoms, 500 k-points, spin-polarised): 11 s (1 k-point for the optics, 17 empty bands) and 18 min (25 empty bands) on 4 vCPUs.", "Together these used 77 vCPU-minutes."]}}